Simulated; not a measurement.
{"formula": "CaHgO2", "space_group": "R-3m", "property": "phonon spectrum", "method": {"name": "harmonic phonons by finite displacements in r²SCAN", "program": "The DFT code for the forces and phonopy 4.13 for the interpolation, with our own scripts for the force constants and sums", "known_error": "In our tests of r²SCAN on insulators without moments, the highest optical frequency at Γ, without any longitudinal shift, was typically 1.3% from the measured one (91 crystals) and the entropy at 298 K 1.2% (62), with nine in ten within about 6 and 4%, but one soft polar mode was 30% too low."}, "notes": ["The force constants are from frozen waves at 8 distinct wavevectors, on a superlattice that is at least 14 Å across.", "The LO–TO splitting is from Born charges and ε∞ found by perturbation theory with r²SCAN.", "The optical frequencies at Γ are without the shift of the longitudinal modes.", "The sums over the modes are given whether or not the crystal survives to each temperature, and leave out anharmonicity and thermal expansion.", "An instability between the calculated wavevectors could be missed, as could a weak one to a uniform strain.", "The Debye temperature is that of a Debye spectrum with the same mean frequency, and can lie far from the usual one, which rests on the sound waves.", "A negative frequency is an imaginary one.", "Wavevectors q are in the reciprocal axes of the conventional cell.", "The values leave out spin–orbit coupling.", "The remaining notes are on the crystal's structure and ground state.", "The gap in r²SCAN is typically 20 to 30% too narrow, by our tests."], "caution": "Some of these results are doubtful; see the notes after them.", "values": {"has_imaginary_modes": false, "highest_frequency_cm-1": 736, "optical_frequencies_at_gamma_cm-1": [119, 119, 249, 249, 260, 313, 313, 614, 667], "highest_longitudinal_frequency_at_gamma_cm-1": 736, "frequencies_at_zone_boundary_cm-1": {"q = (0, 0, 3/2)": [19, 19, 60, 60, 119, 268, 284, 284, 295, 295, 671, 735], "q = (0, 1/2, 1)": [55, 55, 85, 168, 187, 252, 296, 321, 337, 354, 627, 646], "q = (1/2, 0, 1/2)": [59, 71, 94, 143, 177, 290, 292, 301, 321, 380, 629, 642]}, "dispersion_cm-1": {"(ζ, 0, 0)": {"ζ = 0": [0, 0, 0, 119, 121, 249, 249, 260, 313, 422, 614, 667], "ζ = 3/8*": [53, 65, 72, 148, 196, 267, 274, 299, 315, 398, 631, 639], "ζ = 3/4": [58, 59, 96, 103, 197, 223, 288, 297, 298, 371, 633, 685], "ζ = 9/8*": [38, 52, 92, 97, 112, 260, 265, 293, 309, 326, 653, 714], "ζ = 3/2": [55, 55, 85, 168, 187, 252, 296, 321, 337, 354, 627, 646]}, "(ζ, ζ, 0)": {"ζ = 0": [0, 0, 0, 119, 121, 249, 249, 260, 313, 422, 614, 667], "ζ = 1/6*": [44, 56, 64, 160, 214, 216, 267, 282, 321, 408, 626, 646], "ζ = 1/4": [56, 69, 77, 182, 208, 259, 290, 294, 326, 383, 632, 634], "ζ = 1/3*": [60, 67, 89, 169, 250, 260, 287, 312, 330, 360, 624, 641], "ζ = 1/2": [55, 55, 85, 168, 187, 252, 296, 321, 337, 354, 627, 646]}, "(0, 0, ζ)": {"ζ = 0": [0, 0, 0, 119, 119, 249, 249, 296, 313, 313, 667, 736], "ζ = 3/8*": [-4, -4, 42, 111, 111, 254, 254, 292, 312, 312, 668, 736], "ζ = 3/4*": [-3, -3, 80, 92, 92, 265, 265, 283, 307, 307, 669, 736], "ζ = 9/8*": [12, 12, 71, 71, 108, 273, 277, 277, 300, 300, 670, 735], "ζ = 3/2": [19, 19, 60, 60, 119, 268, 284, 284, 295, 295, 671, 735]}}, "density_of_states": {"bin_width_cm-1": 40, "percent_of_modes": [1, 18, 7, 4, 8, 5, 10, 17, 6, 5, 1, 0, 0, 0, 0, 8, 7, 1, 0]}, "mean_frequency_cm-1": 279, "mean_frequency_by_element_cm-1": {"Ca": 226, "Hg": 94, "O": 398}, "debye_temperature_of_the_mean_frequency_K": 535, "widest_gap_cm-1": 192, "branch_groups": [{"branches": 10, "range_cm-1": [0, 422], "kinetic_energy_percent": {"O": 41, "Ca": 30, "Hg": 29}}, {"branches": 2, "range_cm-1": [614, 736], "kinetic_energy_percent": {"O": 94}}], "zero_point_energy_meV_per_atom": 51.9, "vibrational_free_energy_meV_per_atom": {"50 K": 51, "100 K": 48, "200 K": 33, "298 K": 9, "600 K": -103, "1000 K": -308}, "vibrational_entropy_J_per_K_mol_atoms": {"50 K": 3.8, "100 K": 9.4, "200 K": 19.4, "298 K": 27.1, "600 K": 42.8, "1000 K": 55.2}, "isochoric_heat_capacity_J_per_K_mol_atoms": {"50 K": 5.7, "100 K": 11.1, "200 K": 17.7, "298 K": 20.8, "600 K": 23.7, "1000 K": 24.5}, "isochoric_specific_heat_at_298_K_J_per_g_K": 0.305, "mean_on_site_force_constant_N_per_m": {"Ca": 135, "Hg": 258, "O": 180}, "rms_displacement_along_one_axis_at_298_K_Å": null, "rms_displacement_along_one_axis_at_0_K_Å": null, "rms_displacement_by_axis_at_298_K_Å": null}, "structure": {"cell": {"a": 3.575, "c": 18.699}, "sites": [["Ca", "3a", 0, 0, 0], ["Hg", "3b", 0, 0, 0.5], ["O", "6c", 0, 0, 0.3949]], "relaxed_in": "r²SCAN", "starting_structure": "a calculated one from the Materials Project"}, "ground_state": {"method": "r²SCAN", "program": "dft", "energy_above_hull_meV_per_atom": 0, "magnetic_order": "none"}, "notes_on_the_results": {"notes": ["No mode is imaginary at the wavevectors that were calculated. Between them the interpolation dips to 5i cm⁻¹ in a few modes, which is probably its own error. Calculated directly at q = (0, 0, 3/5), where it gave 5i, the lowest mode is 7 cm⁻¹.", "The zone's boundary is listed only where a wave doubles the cell. The softest mode there has 54% of its kinetic energy on Ca and 46% on O, and moves the atoms mostly perpendicular to c.", "The displacements are unsettled and may be far off, and the sums at 50 to 200 K are less sure than the rest, since they rest on the longest waves, which the interpolation makes too soft.", "The dispersion's lines are in the reciprocal axes of the conventional cell, and run from Γ up to the wave that doubles the primitive cell. A point with * is interpolated, which is least sure for the lowest branches, and can make a real mode imaginary. At ζ = 0 the longitudinal modes have their shift for that direction. Here the interpolation may well make the lowest modes too soft."]}, "run_times": {"this_property": ["r²SCAN single point, 35 runs: from 7 s (4 atoms, 320 k-points) to 36 s (16 atoms, 64 k-points) on 4 vCPUs (AMD EPYC), summing to 13 min.", "r²SCAN single point, 2 runs (20 atoms, 64 k-points): 15 to 16 s each on 16 vCPUs (AMD EPYC).", "r²SCAN DFPT permittivity and Born charges with their ground state (4 atoms, 196 k-points, further k-points of its own for the field's response): 9 s on 4 vCPUs (Intel Xeon 6975P-C).", "phonopy, phonon spectrum and thermal properties from given force constants (4 atoms): 2 s on 4 vCPUs (Intel Xeon).", "phonopy, phonon density of states from given force constants (4 atoms): 1 s on 4 vCPUs (Intel Xeon).", "phonopy, phonon dispersion from given force constants (4 atoms): 1 s on 4 vCPUs (Intel Xeon).", "Together these used 59 vCPU-minutes."]}}